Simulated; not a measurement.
{"material": "amorphous Sn₇₅Zn₁₄In₁₁ oxide", "nominal_atomic_percent": {"In": 3.92, "O": 64.35, "Sn": 26.74, "Zn": 4.99}, "how_its_cells_were_made": "The learned potential PET-MAD-S 1.6 cooled 6 melts of about 101 atoms (starting temperature 3400 to 3800 K) at 75 to 84 K/ps, with its pressure corrected to DFT's, to 45% of their starting temperature, and then to 300 K in a few ps. VASP, in r²SCAN+rVV10 without spin, then relaxed each glass's atoms and volume at 0 K. Springs kept the hot anions from pairing. So fast a quench leaves more disorder than a real glass has, and the composition may really crystallise or unmix.", "cell": "Number 3 of 6. One cell's values scatter about the glass's.", "atoms_in_the_cell": {"In": 4, "O": 65, "Sn": 27, "Zn": 5}, "structure": {"method": "A learned potential's quench, last relaxed in r²SCAN+rVV10 by our DFT code.", "cubic_cell_side_angstrom": 10.85, "positions_angstrom": {"In": [[0.78, 1.04, 9.07], [7.42, 1.58, 10.63], [7.55, 1.66, 6.79], [3.16, 10.5, 4.04]], "O": [[3.61, 10.62, 6.1], [10.52, 5.3, 7.96], [0.44, 6.89, 5.12], [3.44, 1.72, 1.22], [4.16, 2.57, 5.72], [7.88, 7.88, 10.23], [9.68, 4.84, 3.98], [8.08, 5.8, 1.31], [2.16, 6.37, 2.66], [2.55, 7.17, 0.15], [5.9, 0.67, 7.4], [4.08, 5.31, 4.58], [7.28, 1.15, 1.92], [7.89, 2.33, 8.78], [6.32, 4.93, 5.9], [7.48, 5.02, 9.03], [5.12, 8.39, 9.45], [4.96, 5.38, 10.5], [6.37, 7.15, 4.18], [4.76, 3.11, 8.55], [7.61, 9.41, 7.73], [7.36, 8.92, 1.76], [10.84, 3.01, 9.05], [0.56, 1.41, 1.13], [2.18, 2.29, 7.42], [4.73, 6.05, 7.72], [3.0, 7.33, 5.88], [8.87, 0.6, 5.61], [1.36, 10.21, 10.34], [8.69, 3.46, 6.55], [2.58, 1.95, 9.83], [2.56, 4.99, 9.37], [1.26, 10.43, 7.55], [5.23, 0.04, 0.38], [8.39, 6.81, 6.04], [6.85, 1.97, 4.74], [9.86, 9.4, 0.33], [1.81, 4.55, 6.2], [3.87, 8.5, 3.74], [1.28, 9.68, 5.04], [0.31, 1.9, 5.72], [2.7, 10.09, 1.66], [7.52, 10.49, 10.09], [0.89, 8.54, 2.33], [9.8, 0.28, 8.28], [4.96, 8.13, 1.4], [5.74, 2.96, 0.32], [7.29, 9.78, 4.3], [2.65, 4.16, 1.0], [4.64, 3.05, 2.97], [1.69, 3.9, 3.79], [10.35, 8.17, 8.45], [9.96, 10.32, 3.13], [9.73, 9.02, 5.8], [9.18, 7.42, 3.15], [0.14, 4.1, 1.54], [5.08, 10.77, 3.24], [8.38, 3.39, 0.42], [2.15, 1.4, 3.7], [3.8, 10.67, 8.75], [2.43, 7.94, 8.46], [10.7, 6.8, 0.25], [5.66, 8.45, 6.31], [9.45, 2.27, 3.28], [7.15, 4.41, 3.27]], "Sn": [[2.51, 9.08, 6.79], [3.86, 6.79, 9.35], [5.28, 1.47, 2.01], [2.99, 8.1, 1.95], [4.96, 6.65, 5.79], [9.09, 3.91, 8.44], [2.1, 5.82, 4.64], [1.77, 2.67, 2.12], [6.28, 9.08, 0.06], [3.85, 3.51, 10.34], [8.03, 5.94, 4.27], [5.62, 3.59, 4.54], [8.99, 9.42, 9.17], [9.07, 3.92, 2.24], [6.86, 4.78, 0.08], [8.97, 7.66, 1.09], [1.28, 5.64, 0.96], [5.86, 8.86, 3.15], [4.09, 1.43, 7.49], [3.26, 0.17, 10.68], [0.42, 10.33, 1.46], [8.25, 0.69, 3.66], [10.63, 10.85, 6.29], [7.67, 8.7, 5.94], [10.67, 8.51, 4.05], [2.15, 2.66, 5.33], [1.34, 4.14, 8.07]], "Zn": [[0.93, 8.19, 9.76], [5.93, 4.52, 7.83], [9.83, 3.15, 5.04], [5.57, 9.66, 7.94], [10.23, 6.96, 6.91]]}}, "density": {"method": "The volume that VASP's r²SCAN+rVV10 gave after the learned potential's quench.", "known_error": "It was 4% from the measured density (root mean square) in 45 oxide glasses and dense films.", "g_per_cm3": 6.54}, "thermal_conductivity": {"method": "Calculated by the harmonic theory of Allen and Feldman, in r²SCAN+rVV10 without spin, by our plane-wave PAW DFT code. That relaxed the cell's atoms again at its volume, to 0.003 eV/Å, and found its force constants by perturbation theory, at 500 eV and Γ. They were interpolated to 4×4×4 wavevectors, with the long-ranged forces of the Born charges. A mode's diffusivity sums its couplings to the others by the heat flux, and we gave that sum's delta function a Gaussian's standard deviation of 1 meV, which is four spacings of the lower half of the modes. The modes have Bose–Einstein statistics, and the structure is frozen at every temperature. Anharmonicity, the long free paths of sound waves, any electrons' heat and a film's interfaces are left out.", "known_error": "It usually reads low, and it failed its check on films. For about 55 bulk oxide glasses at room temperature, it gave a median 0.8 of the measured value, and 0.65 to 1.1 for eight in ten. About a quarter of those were measured as diffusivities, which we multiplied by our own heat capacities. For 19 oxide and nitride films the median was 0.8 too, but that range was 0.5 to 1.6, and it predicted the changes between one laboratory's films no better than assuming none. In–Zn and In–Ga–Zn oxides read 0.45 to 0.75, and no oxide of Hf or Zr could be checked. Other temperatures are nearly unchecked, and the cold values can be much lower still, as Si₃N₄'s was at 100 K.", "at_300_k_w_per_m_k": 0.823, "along_x_y_and_z_at_300_k_w_per_m_k": [0.836, 0.805, 0.828], "by_temperature_w_per_m_k": {"100 K": 0.443, "150 K": 0.592, "200 K": 0.697, "250 K": 0.771, "300 K": 0.823, "400 K": 0.888, "500 K": 0.923, "600 K": 0.945}}, "dielectric_response": {"method": "Perturbation theory in r²SCAN+rVV10 by our DFT code, on a shifted 2×2×2 mesh, with the ions' part from the harmonic modes at Γ. One soft mode can dominate that part in a cell.", "known_error": "These weren't themselves checked against measurements. In 356 oxide cells both constants were a median 2% above those of a method in VASP, whose static constant erred by about 25% against measured oxides. That one was 1.6 to 1.8 times too high for five of nine films with much La or Zr, and only 0.4 to 0.6 of the four highest measured constants, those of Nb₂O₅, SrTa₂O₆, LaLuO₃ and a bismuth borate.", "electronic_dielectric_constant": 4.34, "static_dielectric_constant": 15.0, "mean_born_charges_e": {"In": 3.3, "O": -2.08, "Sn": 4.1, "Zn": 2.29}}, "run_times": ["r²SCAN+rVV10 relaxation, perturbation theory with a field and Allen–Feldman sums in our DFT code (101 atoms): 704 s on 16 vCPUs (AMD EPYC)."]}